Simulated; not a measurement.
{"formula": "BaNi3Ge2", "space_group": "P6_3/mmc", "property": "Bader charges", "method": {"name": "r²SCAN, with Bader's analysis of the density", "program": "our DFT code", "known_error": "In our tests on over 100 crystals, our DFT code's and VASP's mean charges of an element differed by 0.01 e in the median, and by about 0.3 e at most, in perchlorates, where our DFT code's match a calculation with all the electrons."}, "notes": ["Sites are numbered by element in the order of the structure's list, and are given only where an element's atoms differ by 0.05 e or more.", "A Bader charge is not an oxidation state: in a salt it's usually smaller, and in an alloy it also counts how the atoms share the space.", "Our own script averages the atoms' charges, and gives any maximum of the density on a bond between two like atoms of a non-metal or metalloid to those atoms.", "Electrons between the atoms, as in an electride, count as an atom's unless the density has a maximum there."], "values": {"mean_charges_e": {"Ba": 1.19, "Ni": -0.19, "Ge": -0.31}, "charges_of_unlike_sites_e": {"Ni1": 0.04, "Ni2": -0.3}, "mean_basin_volumes_Å3": {"Ba": 27.2, "Ni": 13.5, "Ge": 19.3}}, "structure": {"cell": {"a": 4.036, "c": 15.078}, "sites": [["Ba", "2b", 0, 0, 0.25], ["Ni", "2a", 0, 0, 0], ["Ni", "4f", "1/3", "2/3", 0.0649], ["Ge", "4f", "1/3", "2/3", 0.5908]], "relaxed_in": "r²SCAN", "starting_structure": "a calculated one from the Alexandria database"}, "ground_state": {"method": "r²SCAN", "program": "our DFT code", "energy_above_hull_meV_per_atom": 22, "magnetic_order": "none"}, "run_times": {"this_property": ["Our DFT code, r²SCAN single point with Bader charges (12 atoms, 576 k-points): 35 s on 4 vCPUs (AMD EPYC)."]}}